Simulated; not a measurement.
{"formula": "C9H15GdO12", "space_group": "Cc", "property": "core-level binding energy in X-ray photoemission", "of": {"line": "O 1s"}, "method": {"name": "HSE06 without the valence electrons' spin–orbit coupling, with a core electron taken out of one atom in a supercell of 148 atoms, and the valence electrons relaxed (ΔSCF)", "program": "dft", "known_error": "In our tests without moments, this calculation in HSE06 missed 25 measured lines of B to Ti by 0.45 eV on average, mostly on the low side."}, "notes": ["The spins were started in the crystal's ferromagnetic order.", "The hole leaves the supercell charged. The DFT code adds 0.63 eV for its periodic images, with the electrons' permittivity of 2.5 to 3.4 that it gives in PBEsol.", "Counted from the valence band's top, an energy tells as much of that top as of the atom's charge, and a spectrum that is counted from the Fermi level would lie higher.", "The sites of O are numbered as the structure lists them, and a value without a site is the mean over its atoms.", "The energies are the calculation's own, with no measured line to set their scale. In the supercell, the DFT code's search for a lower state of the electrons was off. Satellites, vibrations and surfaces are left out.", "The remaining notes are on the crystal's structure and ground state.", "The gap in r²SCAN+rVV10 is typically 20 to 30% too narrow, by our tests.", "r²SCAN+rVV10 can choose the wrong magnetic order, or give one to a crystal that really has none."], "caution": "The crystal's structure or ground state is in some doubt; see the notes after the results.", "values": {"binding_energy_from_the_valence_band_top_eV": 529.15, "binding_energy_from_the_valence_band_top_by_site_eV": {"O1": 528.62, "O2": 528.31, "O3": 529.77, "O4": 528.38, "O5": 528.45, "O6": 529.83, "O7": 528.25, "O8": 528.67, "O9": 529.95, "O10": 529.96, "O11": 529.69, "O12": 529.89}, "counted_from": "the valence band's top"}, "structure": {"cell": {"a": 11.049, "b": 17.7, "c": 7.022, "beta": 117.61}, "sites": [["Gd", "4a", 0.0006, 0.1679, -0.0012], ["H", "4a", 0.03, 0.0618, 0.3619], ["H", "4a", 0.1278, 0.2261, 0.723], ["H", "4a", 0.1552, 0.138, 0.7609], ["H", "4a", 0.1966, 0.1352, 0.47], ["H", "4a", 0.2385, 0.4914, 0.2981], ["H", "4a", 0.2423, 0.2168, 0.4515], ["H", "4a", 0.2824, 0.2481, 0.0891], ["H", "4a", 0.3543, 0.3985, 0.0473], ["H", "4a", 0.3435, 0.2913, 0.7369], ["H", "4a", 0.3795, 0.1103, 0.856], ["H", "4a", 0.3751, 0.4137, 0.7296], ["H", "4a", 0.3865, 0.1315, 0.356], ["H", "4a", 0.4295, 0.2208, 0.1396], ["H", "4a", 0.4355, 0.4695, 0.1838], ["H", "4a", 0.4628, 0.2323, 0.8178], ["C", "4a", 0.0667, 0.4407, 0.5834], ["C", "4a", 0.0699, 0.4227, 0.0885], ["C", "4a", 0.1346, 0.4917, 0.1693], ["C", "4a", 0.1347, 0.3661, 0.6564], ["C", "4a", 0.1471, 0.3504, 0.1778], ["C", "4a", 0.2224, 0.0091, 0.1615], ["C", "4a", 0.3663, 0.0104, 0.3394], ["C", "4a", 0.4325, 0.0577, 0.9208], ["C", "4a", 0.4361, 0.0781, 0.4219], ["O", "4a", 0.0647, 0.3071, 0.5792], ["O", "4a", 0.1003, 0.2911, 0.0678], ["O", "4a", 0.1528, 0.1853, 0.8306], ["O", "4a", 0.1638, 0.0706, 0.0864], ["O", "4a", 0.1673, 0.0551, 0.5944], ["O", "4a", 0.1696, 0.1802, 0.3795], ["O", "4a", 0.2548, 0.3532, 0.354], ["O", "4a", 0.2605, 0.364, 0.7905], ["O", "4a", 0.3786, 0.253, 0.19], ["O", "4a", 0.3968, 0.2587, 0.6889], ["O", "4a", 0.4211, 0.4153, 0.1903], ["O", "4a", 0.4543, 0.4306, 0.7126]], "relaxed_in": "r²SCAN+rVV10", "starting_structure": "a measured one from the Crystallography Open Database"}, "ground_state": {"method": "r²SCAN+rVV10", "program": "dft", "energy_above_hull_meV_per_atom": 69, "magnetic_order": "ferromagnetic", "kind_of_order_is_decided_in_this_method": false}, "notes_on_the_results": {"notes": ["The same calculation in plain r²SCAN gives a mean of 530.23 eV. Part of that difference is the core's own, and alike in all of the element's crystals.", "The remaining notes are on the crystal's structure and ground state.", "The magnetic order is undecided, since the lowest states are too close to rank with confidence."]}, "run_times": {"this_property": ["HSE06 single point (74 atoms, 10 k-points, spin-polarised): 2.1 min on 16 vCPUs (Intel Xeon).", "PBEsol DFPT permittivity and Born charges with their ground state (74 atoms, 16 k-points, further k-points of its own for the field's response, spin-polarised): 3.0 min on 16 vCPUs (Intel Xeon).", "pydefect, image-charge correction: 2 s on 4 vCPUs (AMD EPYC).", "HSE06 ΔSCF core-level binding energy from a ground state and a core-hole run, 12 runs (148 atoms, 5 k-points, spin-polarised): 40 to 74 min each on 32 vCPUs (Intel Xeon), summing to 11 h.", "r²SCAN+rVV10 single point (74 atoms, 10 k-points, spin-polarised): 32 s on 16 vCPUs (Intel Xeon).", "r²SCAN single point (74 atoms, 10 k-points, spin-polarised): 18 s on 16 vCPUs (Intel Xeon).", "r²SCAN ΔSCF core-level binding energy from a ground state and a core-hole run, 12 runs (148 atoms, 5 k-points, spin-polarised): 4.0 to 9.4 min each on 16 vCPUs (Intel Xeon), summing to 72 min.", "Together these used 373 vCPU-hours."]}}